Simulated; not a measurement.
{"formula": "Sr2CaSe3", "space_group": "Immm", "property": "relaxed structure and formation energy", "method": {"name": "r²SCAN+rVV10", "program": "dft", "known_error": "On compounds with a large volume per atom in our tests, it missed measured formation enthalpies by 0.06 eV per atom and volumes by 1.7% on average. Its competing phases and elements may have used one too. Put on one zero, their energies agreed within 0.13 meV per atom in nine of ten, but about one magnetic run in fifty ended in another state."}, "notes": ["A learned potential took the relaxation's first steps, and DFT finished it. No distortion of lower symmetry was looked for, except any that an order of spins or orbitals brings, so the crystal may be unstable against one.", "The hull is built from a list of measured and predicted phases of these elements, in the same method. Most of those were relaxed by a learned potential and then loosely by DFT, which in a few left the potential's cell as it was.", "A label such as Se1 counts that element's sites, in the structure's order.", "The formation energy is relative to fcc Sr (ferromagnetic in r²SCAN+rVV10, unlike the real metal; the moments lower that metal by about 8 meV per Sr atom), fcc Ca and trigonal Se.", "The gap in r²SCAN+rVV10 is typically 20 to 30% too narrow, by our tests."], "caution": "Some of these results are doubtful; see the notes after them.", "structure": {"cell": {"a": 4.332, "b": 6.15, "c": 13.011}, "sites": [["Sr", "4i", 0, 0, 0.3326], ["Ca", "2a", 0, 0, 0], ["Se", "2d", 0.5, 0, 0.5], ["Se", "4j", 0.5, 0, 0.1593]], "relaxed_in": "r²SCAN+rVV10", "before_relaxation": {"source": "a calculated one from the Alexandria database", "space_group": "Immm", "cell": {"a": 4.375, "b": 6.209, "c": 13.126}, "sites": [["Sr", "4i", 0, 0, 0.3327], ["Ca", "2a", 0, 0, 0], ["Se", "2d", 0.5, 0, 0.5], ["Se", "4j", 0.5, 0, 0.1592]]}}, "values": {"formation_energy_eV_per_atom": -2.357, "energy_above_hull_meV_per_atom": 14, "cohesive_energy_eV_per_atom": 4.72, "band_gap_eV": 2.54, "gap_is_direct": false, "least_direct_gap_eV": 3.07, "density_g_per_cm3": 4.33, "volume_Å3_per_atom": 28.88, "magnetic_order": "none", "dimensions_of_bonding": 3, "is_polar": false, "nearest_neighbours_Å": {"Ca–Se": 3.0, "Sr–Se": 3.07}, "neighbours": {"Sr": "6 Se (2 at 3.07, 2 at 3.08 and 2 at 3.13 Å) [SrSe₆ octahedron]", "Ca": "6 Se (4 at 3.00 and 2 at 3.07 Å) [CaSe₆ octahedron]", "Se1": "4 Sr at 3.07 Å and 2 Ca at 3.07 Å", "Se2": "2 Ca at 3.00 Å and 4 Sr (2 at 3.08 and 2 at 3.13 Å)"}, "lowest_mixture_of_other_formulas": [{"formula": "SrSe", "space_group": "Fm-3m", "share_of_atoms": 0.667, "formation_energy_eV_per_atom": -2.388, "structure_is_from": "the Materials Project"}, {"formula": "CaSe", "space_group": "Fm-3m", "share_of_atoms": 0.333, "formation_energy_eV_per_atom": -2.337, "structure_is_from": "the Materials Project"}], "energy_above_that_mixture_meV_per_atom": 14}, "notes_on_the_results": {"notes": ["Through its 6 Se, Sr shares edges with 7 Sr and 5 Ca, and corners with 4 Sr (Sr–Se–Sr 176 to 180°) and 2 Ca. Through its 6 Se, Ca shares edges with 10 Sr and 2 Ca, and corners with 4 Sr and 2 Ca (Ca–Se–Ca 180°).", "Another structure of this formula, one from OQMD in space group P-3m1, lies 5 meV per atom below the crystal, which counts as a tie, and has nearly the same volume.", "No moments survive from a start with parallel spins.", "The band gap is indirect, from Γ to the zone-boundary point k = (0, 0, 1). The least direct gap lies at a point near k = (0, 0, 0.83). Here k is in the reciprocal axes of the conventional cell."]}, "run_times": {"relaxation_and_ground_state": ["The learned potential PET-MAD, first guess at the structure, which DFT may not use (6 atoms): 10 s on 4 vCPUs (Intel Xeon).", "r²SCAN+rVV10 single point, 2 runs (6 atoms): 10 s (48 k-points, spin-polarised) and 10 s (240 k-points) on 4 vCPUs (AMD EPYC).", "r²SCAN+rVV10 relaxation (6 atoms, 48 k-points, 5 steps): 11 s on 4 vCPUs (AMD EPYC).", "r²SCAN+rVV10 single point with band energies, 3 runs (6 atoms, 48 k-points): from 7 s (bands at 8 k-points) to 12 s (bands at 78 k-points) on 4 vCPUs (AMD EPYC), summing to 29 s.", "Together these used 4.7 vCPU-minutes."]}}